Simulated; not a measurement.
{"formula": "Ti2Rh5Sn", "space_group": "Pbam", "property": "Mössbauer parameters", "of": {"nucleus": "119Sn"}, "method": {"name": "r²SCAN", "program": "dft", "known_error": "In our tests its isomer shifts missed 27 measured ones by 0.12 mm/s on average, and its splittings were typically a quarter off, and too large for tin(II)."}, "notes": ["The parameters are for atoms at rest. Velocities are for the γ ray of 23.87 keV. The splitting has the sign of eQVzz, for the excited level's tabulated quadrupole moment Q of −132 mb (Stone, IAEA, INDC(NDS)-0833, 2021).", "The isomer shift is against CaSnO₃ or SnO₂, from the density at the nucleus by a straight line that is fitted to the measured shifts of 27 sites. How well it ranks similar crystals hasn't been tested.", "Spin–orbit coupling is left out, which can move the gradients at and beside Sn. In our tests it moved some heavy elements' by next to nothing, and Bi's in Bi₂Se₃ by over half."], "structure": {"cell": {"a": 5.464, "b": 10.813, "c": 3.997}, "sites": [["Ti", "4g", 0.183, 0.1427, 0], ["Rh", "2b", 0, 0, 0.5], ["Rh", "4g", 0.2179, 0.3796, 0], ["Rh", "4h", 0.0507, 0.7489, 0.5], ["Sn", "2d", 0, 0.5, 0.5]], "relaxed_in": "r²SCAN", "starting_structure": "a calculated one from the Alexandria database"}, "values": {"sites": {"Sn": {"isomer_shift_mm_per_s": 1.31, "quadrupole_splitting_mm_per_s": -0.4, "Vzz_1e21_V_per_m2": 4.78, "asymmetry": 0.33, "Vzz_axis": "at 79° to its shortest bond (to Rh)"}}}, "ground_state": {"method": "r²SCAN", "program": "dft", "energy_above_hull_meV_per_atom": 0, "magnetic_order": "none"}, "notes_on_the_results": {"notes": ["By Löwdin's projections, Sn's valence shell holds 1.29 s and 2.98 p electrons, of which the p orbital along the axis of Vzz holds 0.98 electrons, and the two across it 1.00 each on average. These counts move charge from anions to cations, so they compare only between sites with like neighbours, and to about 0.03 electron. In our tests an imbalance of under 0.2 electron followed the gradient poorly. In a few test crystals an s electron was worth about +3.6 mm/s of shift, and a p electron −0.4."]}, "run_times": {"this_property": ["r²SCAN single point with electric field gradients, 2 runs (16 atoms): 17 s (378 k-points) and 24 s (800 k-points) on 16 vCPUs (AMD EPYC).", "r²SCAN single point (16 atoms, 378 k-points): 23 s on 16 vCPUs (AMD EPYC).", "Together these used 17 vCPU-minutes."]}}